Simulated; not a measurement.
{"formula": "CaMg2Ti2O7", "space_group": "Imm2", "property": "orbital make-up of the electronic states", "method": {"name": "r²SCAN, with Löwdin's projections of the states", "program": "our DFT code", "known_error": "In our tests on 61 crystals, our DFT code and VASP agreed within 0.05 eV on a centre and 1 point on a share nine times in ten, but another choice of orbitals often changes a share by 10 to 60% of itself, and typically moves a centre by 0.1 eV, or by 0.3 for an early metal's d and 0.7 for a metal's p."}, "notes": ["Our DFT code projects the states on free atoms' orbitals, made orthogonal by Löwdin's method, and our own script averages over energy, so counts and shares are approximate.", "A shell's centre is the mean energy of the middle 80% of its filled states, over all its element's atoms, and its marks are the means around their 10% and 90% points. Its count includes its share of the bonds, so a formally empty shell has one too.", "What a shell has below the lowest energy that is counted, as in the 2s bands of N, O and F, is left out, so its count can be short.", "Energies are from the valence-band top, and states are counted down to −12 eV. A shell may have gaps between its marks, so its centre is a mean and needn't be a level. Weight in a distant band can pull a mark far out, and the centre too.", "The shares of the highest filled and the lowest empty state are means over any states that are degenerate with them. Those within 0.3 eV can differ, since a flatter band nearby can outweigh that state.", "The rest of the states lies in shells that aren't named, such as most elements' outer s, or in no orbital, as between the atoms. Most metals' empty p shells aren't projected on, so their neighbours' counts and shares take in part of that weight.", "The empty d shell of Ca is projected on for the shares, and not for the counts.", "The d shell of Ca is wide enough to take in part of the neighbours' states, so its weight in the filled states can be too high.", "The remaining notes are on the crystal's structure and ground state.", "The gap in r²SCAN is typically 20 to 30% too narrow, by our tests."], "structure": {"cell": {"a": 3.921, "b": 16.322, "c": 4.128}, "sites": [["Ca", "2a", 0, 0, 0], ["Mg", "4d", 0, 0.2522, 0.3994], ["Ti", "4d", 0, 0.3874, 0.9455], ["O", "2b", 0, 0.5, 0.847], ["O", "4d", 0, 0.1162, 0.387], ["O", "4d", 0, 0.2672, 0.8951], ["O", "4d", 0, 0.3859, 0.3789]], "relaxed_in": "r²SCAN", "starting_structure": "a calculated one from the Alexandria database"}, "values": {"filled_shells": {"Ti 3d": {"electrons_per_atom": 2.0, "centre_eV": -3.38, "lower_mark_eV": -4.6, "upper_mark_eV": -1.8}, "O 2p": {"electrons_per_atom": 5.1, "centre_eV": -2.53, "lower_mark_eV": -4.4, "upper_mark_eV": -0.9}}, "shares_within_0.3_eV_of_the_valence_band_top_percent": {"O 2p": 98, "Ca 3d": 1, "the rest": 1}, "shares_within_0.3_eV_of_the_conduction_band_bottom_percent": {"Ti 3d": 90, "O 2p": 7, "Ca 3d": 2, "the rest": 1}, "shares_of_the_highest_filled_state_percent": {"O 2p": 99, "Ca 3d": 1, "the rest": 1}, "shares_of_the_lowest_empty_state_percent": {"Ti 3d": 89, "O 2p": 8, "Ca 3d": 3, "the rest": 1}}, "ground_state": {"method": "r²SCAN", "program": "our DFT code", "energy_above_hull_meV_per_atom": 67, "magnetic_order": "none"}, "run_times": {"this_property": ["Our DFT code, r²SCAN single point with density of states, 2 runs (12 atoms, 7×7×7 k-mesh, 15×15×15 k-mesh for the density of states): 33 to 41 s each on 16 vCPUs (AMD EPYC).", "Of these, the runs added for the analysis of the shells (methods run: r²SCAN) used 8.8 vCPU-minutes.", "Of these, the runs added for the analysis of the band edges (methods run: r²SCAN) used 11 vCPU-minutes.", "A calculation may also rest on runs that weren't added for it."]}}